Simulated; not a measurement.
{"formula": "CrO3", "space_group": "Ama2", "property": "dielectric response", "method": {"name": "r²SCAN perturbation theory for the field, and r²SCAN+rVV10 finite displacements for the vibrations, at 0 K", "program": "dft", "known_error": "In our tests against measurements, in r²SCAN, electronic permittivities under 5, in transition metals' compounds, were typically 10% off (4 crystals), and static ones under 20 were 4% off (85, mostly measured at room temperature)."}, "notes": ["The indices and the reflectance, at normal incidence, hold well below the gap and above the vibrations, and the polarisability is by Clausius and Mossotti's relation. A single permittivity is a mean over directions, and the single index and the reflectance follow from the mean electronic permittivity. The principal indices are listed lowest first, and the birefringence is their spread.", "Tensors have x along a and y in the plane of a and b, and a Born tensor is that of the atom at its site's listed position, with a row for each direction of the field. An element's sites are numbered in the structure's order.", "The listed frequencies are harmonic, at Γ and transverse, with each degenerate set given once. Stability away from Γ wasn't calculated.", "The static permittivity is for a cell that keeps its shape, so it leaves out any part from a piezoelectric strain.", "The remaining notes are on the crystal's structure and ground state.", "The gap in r²SCAN+rVV10 is typically 20 to 30% too narrow, by our tests."], "values": {"static_permittivity": 6.44, "electronic_permittivity": 4.04, "ionic_permittivity": 2.4, "refractive_index": 2.01, "principal_refractive_indices": [1.826, 1.897, 2.277], "birefringence": 0.45, "reflectance_below_the_gap": 0.113, "electronic_polarisability_Å3_per_formula_unit": 6.6, "static_permittivity_tensor": [[11.0, 0, 0], [0, 4.4, 0], [0, 0, 3.88]], "electronic_permittivity_tensor": [[5.18, 0, 0], [0, 3.6, 0], [0, 0, 3.34]], "born_charges_e": [{"site": "Cr", "mean": 4.07, "tensor": [[6.03, 0, 0], [0, 3.18, -0.13], [0, 0.55, 3.02]]}, {"site": "O1", "mean": -2.28, "tensor": [[-5.01, -2.63, 0], [-1.36, -1.29, 0], [0, 0, -0.54]]}, {"site": "O2", "mean": -0.83, "tensor": [[-0.46, 0, 0], [0, -0.26, 0.16], [0, 0.07, -1.76]]}, {"site": "O3", "mean": -0.97, "tensor": [[-0.56, 0, 0], [0, -1.63, -0.72], [0, -0.91, -0.71]]}], "infrared_active_frequencies_cm-1": [80, 87, 124, 229, 242, 252, 330, 339, 398, 427, 513, 690, 924, 1039, 1041, 1056, 1068], "permittivity_that_each_adds": [0.04, 0.11, 0.01, 0.0, 0.0, 0.01, 0.03, 0.17, 0.01, 0.0, 0.03, 1.67, 0.12, 0.07, 0.1, 0.0, 0.02], "other_optical_frequencies_cm-1": [103, 225, 351, 585], "highest_polar_longitudinal_frequency_cm-1": 1106}, "measured": ["Measured on CrO3 (Ama2): refractive index 1.634 (film, at 193 nm).", "Measured on CrO3 (Ama2): refractive index 1.722 (film, at 248 nm).", "Measured on CrO3 (Ama2): refractive index 1.874 (film, at 564 nm)."], "structure": {"cell": {"a": 5.684, "b": 8.253, "c": 4.683}, "sites": [["Cr", "4b", 0.25, 0.1033, 0], ["O", "4a", 0, 0, 0.1158], ["O", "4b", 0.25, 0.1192, 0.6679], ["O", "4b", 0.25, 0.2778, 0.1313]], "relaxed_in": "r²SCAN+rVV10", "starting_structure": "a calculated one from the Materials Project"}, "ground_state": {"method": "r²SCAN+rVV10", "program": "dft", "energy_above_hull_meV_per_atom": 43, "magnetic_order": "none"}, "notes_on_the_results": {"notes": ["Of the 2.40 that the ions add to the mean permittivity, 1.67 comes from the vibration at 690 cm⁻¹ (kinetic energy 82% O and 18% Cr). The lowest vibration that adds 0.1 or more is at 87 cm⁻¹ (99% O), and adds 0.11. The polar vibrations' mean frequency, weighted by what each adds and taken over inverse squares, is 330 cm⁻¹. That leaves out those under 87 cm⁻¹, which together add only 0.04.", "The lowest optical vibration's kinetic energy is 70% O and 30% Cr, and the highest one's 79% O and 21% Cr."]}, "run_times": {"this_property": ["r²SCAN+rVV10 finite-difference Γ-point phonons with their ground state (8 atoms, 144 k-points): 34 s on 16 vCPUs (AMD EPYC).", "r²SCAN DFPT permittivity and Born charges with their ground state (8 atoms, 144 k-points, further k-points of its own for the field's response): 9 s on 16 vCPUs (AMD EPYC).", "Together these used 11 vCPU-minutes."]}}